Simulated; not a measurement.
{"formula": "AcWO4F", "space_group": "C2/m", "property": "spin–orbit splittings at the band edges", "method": {"name": "r²SCAN with spin–orbit coupling", "program": "dft", "known_error": "In our tests on 11 semiconductors with no atom heavier than tellurium, r²SCAN's split-off energies were typically 5% under the measured ones (in Carrier and Wei, arXiv:cond-mat/0403409), while its gaps are usually too narrow, and its spin splittings have had only one test against measurement (Sakano et al., arXiv:1205.3005)."}, "notes": ["The bands, and so the gap, were made self-consistent with spin–orbit coupling, with no atom moved.", "The crystal has an inversion, which with time reversal keeps every level twofold, so no band's spins are split.", "Coordinates of k are in the reciprocal axes of the conventional cell.", "The remaining notes are on the crystal's structure and ground state.", "In a wide-gap oxide of Ti, V, Nb, Ta, Mo or W, the gap in r²SCAN is typically 0 to 15% below the measured edge of absorption, by our tests."], "structure": {"cell": {"a": 10.264, "b": 7.9, "c": 7.334, "beta": 107.5}, "sites": [["Ac", "4i", 0.2069, 0, 0.1184], ["W", "4i", 0.3515, 0, 0.7297], ["O", "4i", 0.2711, 0, 0.4808], ["O", "4i", 0.4695, 0, 0.2215], ["O", "8j", 0.2008, 0.3228, 0.1565], ["F", "4i", 0.0157, 0, 0.8267]], "relaxed_in": "r²SCAN", "starting_structure": "a calculated one from the Alexandria database"}, "values": {"r²SCAN_gap_without_the_coupling_eV": 5.08, "r²SCAN_gap_with_the_coupling_eV": 5.06, "valence_top_at": "Γ", "conduction_bottom_at": "zone-boundary point k = (0, 0, 0.5)", "valence_spin_splitting_meV": 0, "valence_spin_splitting_coefficient_α_eV_Å": 0, "conduction_spin_splitting_meV": 0, "conduction_spin_splitting_coefficient_α_eV_Å": 0}, "ground_state": {"method": "r²SCAN", "program": "dft", "energy_above_hull_meV_per_atom": 49, "magnetic_order": "none"}, "notes_on_the_results": {"notes": ["Without the coupling, neither edge is a threefold level that lies clear of the other bands, so no split-off energy is given."]}, "run_times": {"this_property": ["r²SCAN+SOC single point with band energies (14 atoms, 45 k-points, with a search for the band edges over many further k-points): 4.4 min on 16 vCPUs (Intel Xeon)."]}}